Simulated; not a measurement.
{"formula": "Rb2Pu2TiS6", "space_group": "C2/m", "property": "Bader charges", "method": {"name": "r²SCAN+rVV10, with Bader's analysis of the density", "program": "our DFT code", "known_error": "In our tests on over 100 crystals, our DFT code's and VASP's mean charges of an element differed by 0.01 e in the median, and by about 0.3 e at most, in perchlorates, where our DFT code's match a calculation with all the electrons."}, "notes": ["A Bader charge is not an oxidation state: in a salt it's usually smaller, and in an alloy it also counts how the atoms share the space.", "Our own script averages the atoms' charges, and gives any maximum of the density on a bond between two like atoms of a non-metal or metalloid to those atoms.", "The values leave out spin–orbit coupling.", "The remaining notes are on the crystal's structure and ground state.", "A partly filled 5f shell has several states in r²SCAN, and a calculation can end in one that is up to 0.1 eV per atom above the lowest, with another gap and another ranking of the magnetic orders.", "r²SCAN puts the filled 5f levels of plutonium too high and the empty ones too low, so the real gap may be much wider than r²SCAN's.", "The ground state's two gaps alone don't show whether spin–orbit coupling has inverted the bands.", "r²SCAN+rVV10 can choose the wrong magnetic order, or give one to a crystal that really has none."], "caution": "The crystal's structure or ground state is in some doubt; see the notes after the results.", "values": {"mean_charges_e": {"Rb": 0.82, "Pu": 1.81, "Ti": 1.89, "S": -1.19}, "mean_basin_volumes_Å3": {"Rb": 28.2, "Pu": 20.2, "Ti": 9.4, "S": 31.3}}, "structure": {"cell": {"a": 6.865, "b": 11.608, "c": 8.04, "beta": 107}, "sites": [["Rb", "4g", 0, 0.1725, 0], ["Pu", "4h", 0, 0.3331, 0.5], ["Ti", "2c", 0, 0, 0.5], ["S", "4i", 0.2356, 0, 0.3174], ["S", "8j", 0.217, 0.1512, 0.6855]], "relaxed_in": "r²SCAN+rVV10", "starting_structure": "a calculated one from the Alexandria database"}, "ground_state": {"method": "r²SCAN+rVV10", "program": "our DFT code", "energy_above_hull_meV_per_atom": 59, "magnetic_order": "ferromagnetic", "kind_of_order_is_decided_in_this_method": false}, "notes_on_the_results": {"notes": ["The basins leave out 4% of the cell, where the density is under 0.001 electrons per bohr³.", "The remaining notes are on the crystal's structure and ground state.", "The ground state's moments on plutonium are the spins alone, without the orbital moments that spin–orbit coupling brings. The real moments on plutonium, and their order, may be quite different, or they may vanish.", "The magnetic order is undecided, since the lowest states are too close to rank with confidence."]}, "run_times": {"this_property": ["Our DFT code, r²SCAN+rVV10 single point with Bader charges (11 atoms, 288 k-points, spin-polarised): 2.0 min on 16 vCPUs (Intel Xeon)."]}}